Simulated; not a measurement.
{"formula": "Ag8Si", "space_group": "I4/mmm", "property": "optical response and colour of a metal", "method": {"name": "r²SCAN", "program": "dft", "known_error": "In our tests on 21 metals, its reflectance near 633 nm missed the measured one by 4 percentage points in the median, but by 19 to 28 in copper, TiN and AuAl₂, and in an earlier test by 38 in VN."}, "notes": ["The spectrum is that of independent particles, without local fields or spin–orbit coupling. The free electrons' damping isn't calculated, but taken as 0.1 eV. The transitions between bands are smeared by 0.1 eV, and their lifetimes, which would smooth peaks and dips, are left out.", "A reflectance is a flat surface's at normal incidence, and the colour is that of its mirror reflection in daylight. They and ε are means over polarisations. The film is free-standing and has that mean ε, and the sunlight is AM1.5G. The sphere is far smaller than the wavelength, and a value for a range is a mean over photon energy.", "r²SCAN puts the filled d bands of Ag too high, so any transitions from them begin too low, in a true metal by some tenths of an eV.", "The lowest plasmon is taken as the first energy at which ε₁ rises through zero with an ε₂ under 2, or under 5 if that zero is sharp."], "structure": {"cell": {"a": 8.648, "c": 4.088}, "sites": [["Ag", "8h", 0.336, 0.336, 0], ["Ag", "8i", 0.331, 0, 0], ["Si", "2a", 0, 0, 0]], "relaxed_in": "r²SCAN", "starting_structure": "a calculated one from the Alexandria database"}, "values": {"unscreened_plasma_energy_of_free_electrons_eV": 6.3, "least_unscreened_plasma_energy_over_polarisations_eV": 6.03, "polarisation_of_plasmon_and_onset": "along c", "lowest_plasmon_eV": null, "interband_onset_eV": null, "reflectance_percent": {"450 nm": 68, "550 nm": 79, "633 nm": 82, "650 nm": 83}, "permittivity_at_633_nm": {"ε1": -17, "ε2": 8.8}, "interband_ε2": {"0.5 eV": 113, "0.75 eV": 82, "1 eV": 48, "1.25 eV": 24, "1.5 eV": 15, "2 eV": 8.2, "3 eV": 4.1, "5 eV": 4.1}, "plasmonic_quality_−ε1/ε2_at_633_nm": 2.0, "colour_CIELAB": {"L*": 91, "a*": 0, "b*": 7, "C*": 7}, "sunlight_absorbed_by_an_opaque_piece_percent": 19, "daylight_through_a_10_nm_film_percent": 37, "width_of_hyperbolic_range_eV": 0.0, "absorption_of_a_small_sphere_in_water_um2_per_um3": {"400 to 700 nm": 25, "700 to 1350 nm": 1.9}, "mean_interband_ε2_from_800_to_2500_nm": 53}, "ground_state": {"method": "r²SCAN", "program": "dft", "energy_above_hull_meV_per_atom": 99, "magnetic_order": "none"}, "notes_on_the_results": {"notes": ["The free electrons' plasma energy is 6.30 eV (6.0 across c and 6.8 along c). The plasmon is given for light polarised along c, where the crystal conducts best. That polarisation's ε₁ first rises through zero at 7.43 eV, but with an ε₂ of 2.5 that is too damped to count as a plasmon. With such a loss a zero counts only if its width is under a fifth of its energy, and this one's width is more than that energy. That polarisation has no plasmon up to 22 eV.", "Up to 8 eV, the mean ε₂ of the transitions between bands has a local peak of 5.5 at 4.0 eV. For light polarised along c, the ε₂ of the transitions between bands is already over 1 at 0.3 eV, the lowest energy that is looked at, so no onset is given.", "At 633 nm, depending on the polarisation, it reflects 80% across c and 87% along c, a contrast of 8 points by the unrounded values.", "Between 0.5 and 5 eV, a small sphere of it in water absorbs with its most prominent peak at 3.32 eV, where its cross-section for each volume is 89 μm² per μm³ and ε is −3.4 + 3.8i for the polarisation that absorbs most. The sphere's plasmon needs ε₁ near −3.5 and a small ε₂.", "From 6.92 eV to 7.42 eV, ε₁ is negative for one polarisation and positive for another, and that is the widest of several such stretches. But to count as hyperbolic it has to be larger in size than ε₂ in both, and no such range is 0.05 eV wide. Within that stretch it comes nearest at 7.04 eV, where ε is 0.05 + 2.7i across c and −0.11 + 2.6i along c."]}, "run_times": {"this_property": ["r²SCAN single point with independent-particle optics (9 atoms, 375 k-points, 127 bands, k·p interpolation between the k-points): 1.8 min on 4 vCPUs (Intel Xeon)."]}}